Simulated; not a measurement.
{"formula": "Au3Sn4", "space_group": "C2/m", "property": "electric field gradients and quadrupole couplings", "method": {"name": "r²SCAN", "program": "dft", "known_error": "These runs use's own PAW data, which differ from the ground state's."}, "notes": ["The gradients are for atoms at rest. Vzz is the tensor's principal value of largest size. A coupling is the size of eQVzz/h, for the isotope's tabulated quadrupole moment Q (Stone, IAEA, INDC(NDS)-0833, 2021). A site's number counts its element's sites in the structure's order.", "Spin–orbit coupling is left out, which can move the gradients at and beside Au and Sn. In our tests it moved some heavy elements' by next to nothing, and Bi's in Bi₂Se₃ by over half."], "caution": "Some of these results are doubtful; see the notes after them.", "structure": {"cell": {"a": 7.883, "b": 4.553, "c": 9.738, "beta": 106.13}, "sites": [["Au", "2a", 0, 0, 0], ["Au", "4i", 0.0986, 0, 0.301], ["Sn", "4i", 0.2031, 0, 0.6064], ["Sn", "4i", 0.3783, 0, 0.1345]], "relaxed_in": "r²SCAN", "starting_structure": "a calculated one from the Alexandria database"}, "values": {"sites": {"Au1": {"Vzz_1e21_V_per_m2": -10.4, "asymmetry": 0.07, "Vzz_axis": "towards a neighbouring Au", "isotope": "197Au", "quadrupole_coupling_size_MHz": 137, "highest_NQR_line_MHz": 68.7}, "Au2": {"Vzz_1e21_V_per_m2": -4.33, "asymmetry": 0.18, "Vzz_axis": "along its bonds to Au and Sn", "isotope": "197Au", "quadrupole_coupling_size_MHz": 57.3, "highest_NQR_line_MHz": 28.8}, "Sn1": {"Vzz_1e21_V_per_m2": 4.64, "asymmetry": 0.11}, "Sn2": {"Vzz_1e21_V_per_m2": 4.25, "asymmetry": 0.01}}}, "ground_state": {"method": "r²SCAN", "program": "dft", "energy_above_hull_meV_per_atom": 23, "magnetic_order": "none"}, "notes_on_the_results": {"notes": ["At Au2, a coarser mesh of k-points changes the gradient by 6%.", "By Löwdin's projections in the DFT code, Au1's d orbitals hold 9.64 electrons, and dxy + dx²−y² − (dxz + dyz)/2 − dz² is −0.01, with z along the axis of Vzz; Au2's d orbitals hold 9.60 electrons, and dxy + dx²−y² − (dxz + dyz)/2 − dz² is +0.01, with z along the axis of Vzz. These counts move charge from anions to cations, so they compare only between sites with like neighbours, and to about 0.03 electron. A positive imbalance makes Vzz more positive, but uneven p orbitals, which aren't counted, often outweigh it.", "The gradient at Au1 and Au2 is less sure than the known error says. Those of linear gold(I) were 11 to 38% too small, and those of square-planar gold(III) up to 1.9 mm/s off, most of all where the measured one is near zero.", "At Sn1 and Sn2, a coarser mesh of k-points may change the gradient by up to a quarter, or by 0.04 × 10²¹ V/m² where it is small.", "The remaining notes are on the crystal's structure and ground state.", "The crystal's structure is within 0.1 Å of space group R-3m."]}, "run_times": {"this_property": ["r²SCAN single point with electric field gradients (7 atoms, 2,592 k-points): 88 s on 16 vCPUs (Intel Xeon).", "r²SCAN single point with electric field gradients on a coarser k-mesh as a check (7 atoms, 1,152 k-points): 70 s on 4 vCPUs (Intel Xeon).", "r²SCAN single point (7 atoms, 540 k-points): 13 s on 16 vCPUs (AMD EPYC).", "Together these used 32 vCPU-minutes."]}}